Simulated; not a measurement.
{"formula": "C12H18IN", "space_group": "P2_1", "property": "band gap", "method": {"name": "HSE06, without phonons or spin–orbit coupling, but for the values that name the coupling", "program": "dft", "known_error": "In our tests on crystals of molecules or rare-gas atoms, HSE06's gap was 2 to 4.6 eV narrower than our G₀W₀'s and 3.8 narrower than one measured band gap, though 0.3 above one edge of absorption."}, "notes": ["HSE06's band edges were sought on its k-mesh, at points where the ground state's bands lie at or near their edges, and where its own levels pointed to a narrower gap. So a place that symmetry doesn't fix is usually taken from those bands, and is only rough.", "The change that spin–orbit coupling makes to the gap is from HSE06 made self-consistent with it.", "Coordinates of k are in the reciprocal axes of the conventional cell."], "structure": {"cell": {"a": 8.496, "b": 7.506, "c": 9.664, "beta": 97.22}, "sites": [["C", "2a", 0.0283, 0, 0.1341], ["C", "2a", 0.1318, 0.0119, 0.378], ["C", "2a", 0.2811, 0.1597, 0.2088], ["C", "2a", 0.2879, 0.7709, 0.0782], ["C", "2a", 0.2867, 0.8384, 0.2268], ["C", "2a", 0.2957, 0.6137, 0.6057], ["C", "2a", 0.2948, 0.4295, 0.5903], ["C", "2a", 0.3996, 0.6128, 0.0736], ["C", "2a", 0.4263, 0.3282, 0.643], ["C", "2a", 0.4284, 0.7016, 0.6727], ["C", "2a", 0.4403, 0.1007, 0.2769], ["C", "2a", 0.4419, 0.9156, 0.2905], ["H", "2a", 0.0381, 0.6188, 0.8435], ["H", "2a", 0.0378, 0.3798, 0.8466], ["H", "2a", 0.056, 1.0035, 0.0271], ["H", "2a", 0.0596, 0.8956, 0.3934], ["H", "2a", 0.0646, 0.1341, 0.386], ["H", "2a", 0.1676, 0.7294, 0.0384], ["H", "2a", 0.1922, 0.6906, 0.5651], ["H", "2a", 0.1909, 0.3645, 0.5363], ["H", "2a", 0.2383, 0.0122, 0.453], ["H", "2a", 0.231, 0.2781, 0.2524], ["H", "2a", 0.2399, 0.7341, 0.2893], ["H", "2a", 0.2761, 0.1768, 0.0958], ["H", "2a", 0.3206, 0.8776, 0.01], ["H", "2a", 0.3694, 0.5074, 0.1438], ["H", "2a", 0.3892, 0.5581, 0.9681], ["H", "2a", 0.4249, 0.1846, 0.6311], ["H", "2a", 0.4271, 0.8453, 0.6842], ["H", "2a", 0.4765, 0.1495, 0.8953], ["N", "2a", 0.1772, 0.0016, 0.2333], ["I", "2a", 0.0587, 0.0135, 0.7332]], "relaxed_in": "r²SCAN+rVV10", "starting_structure": "a measured one from the Crystallography Open Database"}, "values": {"band_gap_eV": 4.47, "gap_type": "indirect, but nearly direct", "valence_top_at": "Γ", "conduction_bottom_at": "zone-boundary point k = (0.5, 0, −0.5)", "least_direct_gap_eV": 4.48, "least_direct_gap_at": "near k = (0.33, 0, −0.11)", "band_gap_with_spin_orbit_eV": 4.21, "least_direct_gap_with_spin_orbit_eV": 4.22}, "ground_state": {"method": "r²SCAN+rVV10", "program": "dft", "energy_above_hull_meV_per_atom": 126, "band_gap_eV": 3.71, "band_gap_with_spin_orbit_eV": 3.48, "magnetic_order": "none"}, "run_times": {"this_property": ["HSE06 single point with band energies, 2 runs (64 atoms): 21 s (8 k-points, bands at 3 k-points) and 39 s (12 k-points, bands at 8 k-points) on 16 vCPUs (AMD EPYC).", "HSE06+SOC single point with band energies (64 atoms, 8 k-points, bands at 3 k-points): 4.9 min on 32 vCPUs (Intel Xeon).", "Together these used 2.9 vCPU-hours."]}}